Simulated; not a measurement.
{"formula": "Hf3Fe2Pd", "space_group": "P4/mmm", "property": "magnetocrystalline anisotropy and orbital moments", "method": {"name": "r²SCAN with spin–orbit coupling, in the projected form, by second variation, summed by tetrahedra", "program": "dft", "known_error": "On 20 ferromagnetic metals in our tests, given their measured structures and orders, it had the measured easy direction for 16 and the anisotropy constant within a factor of two for 10, but another order can reverse its sign. r²SCAN has no unique form for spins that can tilt. On 60 random magnets with small cells, in the DFT code but with smearing, older PAW data and coarser k-meshes, the spin–orbit part in its multicollinear form, which we trust less, differed from the projected form's by a median of 21%, and had the other sign for 6. In the projected form, second variation came within 10% of self-consistent runs for 56 of the 58 of those that had both."}, "notes": ["With so heavy an element, second variation can be a third off a self-consistent result.", "The anisotropy is for 0 K, and includes the dipolar energy. We haven't tested the orbital moments against measurements.", "An element's sites are numbered as they come in the structure.", "The remaining notes are on the crystal's structure and ground state.", "r²SCAN puts the magnetic metals Cr, Fe and Co too low in energy beside many of their compounds, so one that has been made can seem unstable, most of all where that element is among its competing phases.", "r²SCAN can give a metal moments that are too large, or that the real one lacks, and can choose the wrong order."], "structure": {"cell": {"a": 3.202, "c": 9.686}, "sites": [["Hf", "1a", 0, 0, 0], ["Hf", "2g", 0, 0, 0.3187], ["Fe", "2h", 0.5, 0.5, 0.1677], ["Pd", "1d", 0.5, 0.5, 0.5]], "relaxed_in": "r²SCAN", "starting_structure": "a calculated one from the Alexandria database"}, "values": {"anisotropy_constant_MJ_per_m3": 0.74, "anisotropy_energy_meV_per_magnetic_atom": 0.23, "easy_axis": "c", "direction_is_clear_of_the_k_point_error": true, "spin_magnetisation_T": 0.18, "orbital_moments_μB": {"spins along c": {"Hf1": -0.036, "Hf2": -0.029, "Fe": 0.033, "Pd": -0.001}, "spins along a": {"Hf1": -0.035, "Hf2": -0.024, "Fe": 0.03, "Pd": 0.01}}}, "ground_state": {"method": "r²SCAN", "program": "dft", "energy_above_hull_meV_per_atom": 64, "magnetic_order": "ferromagnetic"}, "notes_on_the_results": {"notes": ["Spin–orbit coupling is added to the collinear state by second variation. In r²SCAN the spin moments within atomic spheres are Hf1 −0.35, Hf2 −0.20, Fe 1.54, Pd 0.06 μB. The magnetic atoms are taken to be those of Fe.", "The easy axis is c. Spins at right angles to it, along a, cost 0.230 meV per magnetic atom more, so K = 0.74 MJ/m³, to within about 0.07 from the k-points and how they are summed.", "In meV per magnetic atom, the energy along a less that along c is made of +0.210 from spin–orbit coupling in second variation with smearing, +0.024 from removing the smearing and −0.004 from the dipolar fields between the atoms (without a sample's shape). Half the change in each element's spin–orbit energy is Hf +0.242, Fe −0.060, Pd −0.036. That splits what two elements cause together equally between them, and would add up to the first part if second order were exact.", "Orbital moments are means over a site's atoms, projected on orthogonalised (Löwdin) atomic orbitals, in second variation, and positive where parallel to the atom's spin.", "The anisotropy field 2|K|/M would be 10.1 T and the hardness 5.23, but no field, magnetic hardness or energy product is given as a value where μ₀M is under 0.2 T.", "The dipolar part is summed over the spin density of the run without spin–orbit coupling. It leaves out each atom's field on itself, taking an atom to be all the points that lie nearest to it.", "In its projected form, r²SCAN sees the spin density only along the direction that is being tested, so a tilt of the spins away from that direction has no exchange field.", "The finest k-mesh has 11,664 points. The directions' energies are summed on it by tetrahedra, which have no smearing but converge more slowly with the k-mesh. The density, the spin and orbital moments and the elements' shares have a Gaussian smearing of 0.1 eV. The PAW data and the cutoff, of 561 eV, are the defaults of the DFT code."]}, "run_times": {"this_property": ["r²SCAN single point (6 atoms, 432 k-points, spin-polarised): 57 s on 4 vCPUs (Intel Xeon).", "NumPy and SciPy, dipolar sum over the spin density: 7 s on 4 vCPUs (Intel Xeon).", "r²SCAN single point with force-theorem magnetic anisotropy, continued from the converged state, 2 runs (6 atoms, 432 k-points, spin-polarised): 7.1 min (3,456-point k-mesh for the non-self-consistent bands) and 16 min (11,664-point k-mesh for the non-self-consistent bands) on 4 vCPUs (Intel Xeon).", "Together these used 98 vCPU-minutes."]}}